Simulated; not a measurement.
{"formula": "La6SiP2Te3", "space_group": "C2/m", "property": "plasma frequency and Fermi velocity", "method": {"name": "r²SCAN+rVV10", "program": "The DFT code and BoltzTraP2 26.3.1", "known_error": "In our tests on 28 metals, its plasma frequencies missed the measured ones by 13% in the median and were mostly too high, most of all in the magnets Fe and FeSn, at 1.7 and 2.6 times the measured."}, "notes": ["BoltzTraP2 interpolated the bands from 1171 irreducible k-points. The sums over the Fermi surface are at 300 K, without spin–orbit coupling. The plasma frequency is Drude's, unscreened. All electrons are taken to have one mean free path λ, which isn't calculated. Correlations that make electrons heavier are left out."], "structure": {"cell": {"a": 19.54, "b": 4.397, "c": 9, "beta": 105.17}, "sites": [["La", "4i", 0.1604, 0, 0.1008], ["La", "4i", 0.1736, 0, 0.5656], ["La", "4i", 0.4934, 0, 0.7646], ["Si", "2a", 0, 0, 0], ["P", "4i", 0.3321, 0, 0.6644], ["Te", "2c", 0, 0, 0.5], ["Te", "4i", 0.3331, 0, 0.1678]], "relaxed_in": "r²SCAN+rVV10", "starting_structure": "a calculated one from the Alexandria database"}, "values": {"plasma_frequency_eV": 3.21, "rms_fermi_velocity_1e5_m_per_s": 5.64, "resistivity_times_mean_free_path_1e-16_ohm_m2": 28.0, "lowest_plasma_frequency_eV": 2.71, "highest_plasma_frequency_eV": 3.51, "resistivity_times_mean_free_path_along_best_axis_1e-16_ohm_m2": 23.9, "resistivity_times_mean_free_path_along_worst_axis_1e-16_ohm_m2": 36.5}, "ground_state": {"method": "r²SCAN+rVV10", "program": "dft", "energy_above_hull_meV_per_atom": 2, "magnetic_order": "none"}, "notes_on_the_results": {"notes": ["The plasma frequency is 3.51 eV along b, 3.36 at 19° from [101] and 2.71 at 23° from [10−1], with a root mean square of 3.21. On their own k-mesh, these sums have 0.38 states per eV and atom at the Fermi level.", "The resistivity times λ is 23.9 × 10⁻¹⁶ Ω m² along b, 26.3 at 21° from [101] and 36.5 at 21° from [10−1], with a harmonic mean of 28.0."]}, "run_times": {"this_property": ["r²SCAN+rVV10 single point with band energies, 7 runs (12 atoms, 135 k-points): from 19 s (bands at 69 k-points) to 74 s (bands at 1,171 k-points) on 16 vCPUs (AMD EPYC), summing to 4.2 min.", "BoltzTraP2, band interpolation and Boltzmann transport, 4 runs (12 atoms, 4 bands): from 3 s (168 irreducible k-points) to 8 s (1,171 irreducible k-points) on 4 vCPUs (AMD EPYC), summing to 19 s.", "Together these used 69 vCPU-minutes."]}}